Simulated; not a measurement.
{"formula": "TiCu6Be6", "space_group": "Immm", "property": "Bader charges", "method": {"name": "r²SCAN, with Bader's analysis of the density", "program": "our DFT code", "known_error": "In our tests on over 100 crystals, our DFT code's and VASP's mean charges of an element differed by 0.01 e in the median, and by about 0.3 e at most, in perchlorates, where our DFT code's match a calculation with all the electrons."}, "notes": ["Sites are numbered by element in the order of the structure's list, and are given only where an element's atoms differ by 0.05 e or more.", "A Bader charge is not an oxidation state: in a salt it's usually smaller, and in an alloy it also counts how the atoms share the space.", "Our own script averages the atoms' charges, and gives any maximum of the density on a bond between two like atoms of a non-metal or metalloid to those atoms.", "Electrons between the atoms, as in an electride, count as an atom's unless the density has a maximum there."], "structure": {"cell": {"a": 4.348, "b": 7.758, "c": 7.794}, "sites": [["Ti", "2a", 0, 0, 0], ["Cu", "4g", 0, 0.3466, 0], ["Cu", "4h", 0, 0.3099, 0.5], ["Cu", "4i", 0, 0, 0.3469], ["Be", "4j", 0.5, 0, 0.2304], ["Be", "8k", 0.25, 0.25, 0.25]], "relaxed_in": "r²SCAN", "starting_structure": "a calculated one from the Alexandria database"}, "values": {"mean_charges_e": {"Ti": 1.49, "Cu": -1.61, "Be": 1.36}, "charges_of_unlike_sites_e": {"Cu1": -0.93, "Cu2": -2.85, "Cu3": -1.06}, "mean_basin_volumes_Å3": {"Ti": 10.1, "Cu": 17.4, "Be": 2.9}}, "ground_state": {"method": "r²SCAN", "program": "our DFT code", "energy_above_hull_meV_per_atom": 11, "magnetic_order": "none"}, "run_times": {"this_property": ["Our DFT code, r²SCAN single point with Bader charges (13 atoms, 768 k-points): 41 s on 16 vCPUs (Intel Xeon)."]}}